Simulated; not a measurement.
{"formula": "NdBi2O4I", "space_group": "P4/mmm", "property": "point defect", "of": {"defect": "Nd vacancy"}, "method": {"name": "DD-RSH-CAM supercell at one k-point, with the atoms held where r²SCAN left them after a search in PBEsol, and corrected for its size", "program": "VASP 6.6.1, with our DFT code for the band gap and the permittivities, and pydefect 0.10.1 for the correction"}, "notes": ["Charges from +3 to −3 were calculated, in a supercell of 64 atoms whose images lie 11.3 Å apart. There, at one mean-value k-point, away from Γ, VASP relaxed 36 defect structures with PBEsol, and then, with r²SCAN, the best at each charge that the defect held. A relaxation stops, often at its first step in the second functional, once it is predicted to gain under 4 meV more in the first or 8 meV in the second, and that gain is counted. One that runs out of steps may have up to 50 meV left. The size correction (after Kumagai and Oba) uses a static permittivity of 17 to 37 by axis.", "Each charge's spin was chosen at a k-point that splits degenerate levels, and in PBEsol unless another came close there, so a higher one may be the true one. Only the nearest neighbours are listed, so longer bonds may be left out.", "The remaining notes are on the crystal's structure and ground state.", "Nd is calculated as trivalent, with its 4f electrons held in the core, so their moment and levels are left out. Its PAW file is pslibrary's, regenerated with an added f projector that was set by agreement with VASP.", "The gap in r²SCAN is typically 20 to 30% too narrow, by our tests.", "With spin–orbit coupling a gap in r²SCAN is usually too narrow, so it needn't be nearer the real one than the gap without.", "The ground state's values with spin–orbit coupling are our DFT code's without it, plus the changes that VASP finds in r²SCAN, since our DFT code can't add it with our PAW files that hold 4f electrons in the core."], "caution": "Some of these results are doubtful; see the notes after them.", "values": {"host_band_gap_eV": 2.45, "stable_charges": [3, 2, 1, -3], "further_charges_may_be_stable": true, "transition_levels": [{"charges": "+3/+2", "above_valence_band_eV": 0.07, "below_conduction_band_eV": 2.38}, {"charges": "+2/+1", "above_valence_band_eV": 0.11, "below_conduction_band_eV": 2.34}, {"charges": "+1/-3", "above_valence_band_eV": 0.81, "below_conduction_band_eV": 1.64}]}, "structure": {"cell": {"a": 3.978, "c": 9.744}, "sites": [["Nd", "1a", 0, 0, 0], ["Bi", "2h", 0.5, 0.5, 0.2587], ["O", "4i", 0, 0.5, 0.1499], ["I", "1b", 0, 0, 0.5]], "relaxed_in": "r²SCAN", "starting_structure": "a measured one from the Crystallography Open Database"}, "ground_state": {"method": "r²SCAN", "program": "our DFT code", "energy_above_hull_meV_per_atom": 0, "magnetic_order_without_4f_moments": "none"}, "notes_on_the_results": {"notes": ["VASP then ran DD-RSH-CAM on seven of the defect's structures and on the perfect cell, with the atoms held. Those are the states that were stable in r²SCAN or might become so, and the hybrid hasn't tested any other charge. The valence-band top is the perfect cell's highest level, moved by r²SCAN's step from its k-point to the true top, and the gap of 2.5 eV is DD-RSH-CAM's by our DFT code. These values leave out spin–orbit coupling, which narrows the ground state's gap by 0.34 eV. The 4f electrons of Nd are held in the core, so any band edge, level or trapping that they would bring is left out. DD-RSH-CAM's share of exact exchange falls from 100% at short range to 16% at long range, which is the inverse of the crystal's electronic permittivity, and is half way between at 0.4 Å.", "As the Fermi level rises through the gap, the defect's charge goes from +3 to +2, then +1, then −3. (+3/+2) lies 0.07 eV above the valence-band top and 2.38 eV below the conduction-band bottom. (+2/+1) lies 0.11 eV above the valence-band top and 2.34 eV below the conduction-band bottom. (+1/−3) lies 0.81 eV above the valence-band top and 1.64 eV below the conduction-band bottom. It takes more than one electron at once (negative U), and there the charge 0 lies 0.08 eV higher, −1 lies 0.84 eV higher and −2 lies 0.22 eV higher.", "Counting from the valence-band top, the study from r²SCAN's energies, in HSE06's gap of 2.0 eV, has (+2/+1) at 0.14 eV; (+1/−2) unsettled at 0.39 eV; (−2/−3) at 0.58 eV. That puts (+2/+1) 1.90 eV and (−2/−3) 1.46 eV below HSE06's conduction-band bottom. That study's energy at a charge of −2 isn't plain r²SCAN's, whose self-interaction tends to spread a carrier. The trapped hole's energy is taken from its orbital, as calculated in the same structure without that carrier. Not all of that study's levels are settled.", "At a charge of −3, its 8 nearest O (at first 2.47 Å away) move about 0.15 Å outwards. At a charge of +1, with two unpaired electrons and 94% of the atoms' spin on two O, its 8 nearest O (at first 2.47 Å away) move by up to 0.2 Å outwards and 0.8 Å inwards, and two O have formed a bond of 1.25 Å. At a charge of +2, with one unpaired electron and 85% of the atoms' spin on two O, one O atom nearby moves 1.7 Å towards the site, and then has 2 O at 1.33 to 1.39 Å, while one other O atom moves 1.6 Å. At a charge of +3, one O atom nearby moves 2.1 Å, into the empty site, and then has 2 O at 1.39 to 1.48 Å, while one other O atom moves 1.7 Å, and 4 atoms have between them formed 3 O–O bonds of 1.39 to 1.51 Å.", "At a charge of +1, DD-RSH-CAM leaves a force of 4.0 eV/Å, net of any in the perfect cell, on an atom, so that state might gain up to some tenths of an eV by relaxing. With self-interaction taken out, the study in r²SCAN traps a hole 0.58 eV from the valence-band top, at a charge of −2. Methods can differ by half an eV or more on such a carrier, even on one structure.", "At a charge of −1 or above, the vacancy's holes can bond the anions around it in many ways. So further starting structures brought those anions together, or moved one towards the empty site. The most promising new structures, if any, were also relaxed in r²SCAN, and count where it finds them clearly lower. A still lower one isn't ruled out. That near the valence-band top, and at so high a charge, (+3/+2) and (+2/+1) may not lie in the gap at all, given the error of the correction for the cell's size.", "The charge +2 is stable by only 0.02 eV, which is within this method's error, so it may not be stable at all. In our tests on nine oxides of Zn, Cd or main-group metals, DD-RSH-CAM's gap was always wider than the measured one, by 0.7 eV on average. So this gap may be too wide, and levels may lie nearer one edge or both than is given.", "The remaining notes are on the crystal's structure and ground state.", "The ground state's band edges weren't searched for again with spin–orbit coupling, so its gap with that may be too wide."], "on_the_method": {"known_error": "This sort of defect wasn't checked systematically, but donors' levels deeper than 0.1 eV were 0.4 eV from measured ones on average, and anion vacancies' 0.2 eV."}}, "run_times": {"this_property": ["Our DFT code, r²SCAN DFPT permittivity and Born charges with their ground state (8 atoms, 100 k-points, 400-point k-mesh for the field's response in a reduced basis, 864-point k-mesh for the sum of the electric susceptibility): 2.2 min on 4 vCPUs (AMD EPYC).", "Our DFT code, RPA@r²SCAN dielectric matrix at one q-point with its ground state (8 atoms, 4 k-points, 643 empty bands, 150 eV screening cutoff): 15 s on 16 vCPUs (Intel Xeon).", "Our DFT code, DD-RSH-CAM single point (8 atoms, 64 k-points): 24 s on 16 vCPUs (Intel Xeon).", "Our DFT code, DD-RSH-CAM's screened stand-in single point with band energies (8 atoms, 64 k-points, bands at 1 k-point): 41 s on 16 vCPUs (Intel Xeon).", "Our DFT code, r²SCAN single point, 2 runs (8 atoms): 6 s (64 k-points) and 10 s (256 k-points) on 4 vCPUs (Intel Xeon).", "Our DFT code, HSE06 single point with band energies (8 atoms, 64 k-points, bands at 1 k-point): 30 s on 16 vCPUs (Intel Xeon).", "Our DFT code, r²SCAN single point with band energies (8 atoms, 150 k-points, bands at 4 k-points): 7 s on 4 vCPUs (Intel Xeon).", "Our DFT code, r²SCAN DFPT Γ-point phonons, permittivity and Born charges with their ground state (8 atoms, 100 k-points, 400-point k-mesh for the field's response in a reduced basis, 864-point k-mesh for the sum of the electric susceptibility): 2.0 min on 16 vCPUs (AMD EPYC).", "pydefect, finite-size charge corrections, 51 runs: 2 to 4 s each on 4 vCPUs, summing to 2.0 min.", "Its runs, timed or not, include those on the perfect crystal, and the semilocal search for the defect's structures."]}}